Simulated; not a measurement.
{"material": "amorphous Hf₇₃Zr₂₂Ta₅ oxide", "family": "optical oxide films and glasses", "design": {"base": "Hf", "second": "Zr", "second_percent": 22, "third": "Ta", "third_percent": 5, "fourth": null, "fourth_percent": 0}, "nominal_atomic_percent": {"Hf": 24.13, "O": 66.94, "Ta": 1.65, "Zr": 7.27}, "method": "One cell of this glass, which learned potentials quenched from the melt and DFT then relaxed. One cell's values scatter about the glass's. Springs kept the hot anions from pairing. So fast a quench leaves more disorder than a real glass has, and the composition may really crystallise or unmix. VASP then calculated the cells in r²SCAN+rVV10 at one k-point, without spin. A cell counts as relaxed if no force is over 0.15 eV/Å. A learned potential proposes how the ions follow a strain or a field, and directions in which it slides are pinned. That can leave one cell's modulus a fifth too high. The moduli are Voigt's averages, an upper bound. Neighbours are counted within 1.32 times the cation's usual distance to its three nearest anions, and their means are over the cations. The mean bond length averages each kind of bond's median. The formation energy is from the elements' crystals and molecules, whose runs had their own cutoff and k-meshes, with no correction. The electrons' responses are plain r²SCAN's. The spectrum is of independent electrons on a finer mesh, with the empty bands raised by HSE06's shift. Tauc's line is fitted where α is 30,000 to 200,000 per cm, and no gap is given where it ends well below the cells' lowest transitions. The index is at 633 nm, from ε∞ in a finite field, with that spectrum's dispersion.", "check_against_measurements": {"summary": "Against measurements on dense films and bulk glasses of oxides and oxynitrides, this method's mean error, and its root-mean-square error in a change, were: density 1% low and 5% (45 cases); Young's modulus 18% low and 21% (29 cases); index 1% high and 3% (34 cases); dielectric constant κ 3% low and 37% (76 cases); Tauc gap 13% low and 23% (31 cases, and 1 with no value). Over amorphous materials of all sorts, they were 1% high and 2% for 50 bond lengths, and 1% high and 13% for 53 coordination numbers. No formation energy or thermal conductivity was compared.", "properties": {"density": {"bar": "met", "least_change_taken_as_resolved": "12%"}, "Young's modulus": {"bar": "missed, with an error in a change of 21% (23% among films), against a bar of 11% and 64% for predicting no change", "least_change_taken_as_resolved": "26%"}, "refractive index": {"bar": "missed, with an error in a change of 4.1% among films, against a bar of 3.5% and 19% for predicting no change", "least_change_taken_as_resolved": "7%"}, "dielectric constant κ": {"bar": "missed, with an error in a change of 37% (45% among films), against a bar of 15% and 90% for predicting no change", "least_change_taken_as_resolved": "57%"}, "Tauc gap": {"bar": "missed, with an error in a change of 23%, against a bar of 9% and 39% for predicting no change", "least_change_taken_as_resolved": "26%"}, "mean bond length": {"bar": "missed, with an error in a change of 2.7% among films, against a bar of 2% and 22% for predicting no change", "least_change_taken_as_resolved": "4%"}, "mean coordination number": {"bar": "missed, with an error in a change of 13% (15% among films), against a bar of 10% and 69% for predicting no change", "least_change_taken_as_resolved": "17%"}}}, "atoms_in_the_cell": {"Hf": 24, "O": 67, "Ta": 2, "Zr": 7}, "density_g_per_cm3": 8.262, "youngs_modulus_gpa": 126.409, "mean_coordination": 6.303, "mean_bond_length_angstrom": 2.096, "formation_energy_ev_per_atom": -3.67, "static_dielectric_constant": 18.194, "refractive_index": 2.081, "tauc_gap_ev": 5.426, "bulk_modulus_gpa": 125.994, "shear_modulus_gpa": 47.423, "electronic_dielectric_constant": 4.199, "hse06_gap_between_levels_at_gamma_ev": 5.313, "failures": [], "structure_from_the_learned_potential": {"cubic_cell_side_angstrom": 10.857, "positions_angstrom": {"Hf": [[2.059, 4.028, 3.579], [8.215, 1.337, 9.496], [4.962, 10.321, 9.189], [0.386, 5.22, 6.323], [5.146, 6.154, 6.399], [3.381, 2.038, 0.836], [1.917, 5.983, 1.094], [9.305, 2.532, 6.787], [8.117, 6.296, 5.387], [6.12, 4.026, 0.636], [0.105, 8.855, 1.892], [7.022, 6.6, 2.305], [0.986, 2.362, 8.847], [5.792, 3.589, 3.904], [2.492, 0.006, 6.939], [9.376, 4.021, 0.167], [0.212, 10.085, 9.302], [7.982, 9.187, 10.82], [5.817, 9.232, 3.931], [2.302, 0.238, 3.687], [9.361, 3.852, 3.673], [2.66, 7.706, 4.17], [3.952, 4.861, 9.153], [0.144, 1.406, 1.437]], "O": [[7.06, 0.134, 0.077], [6.355, 5.144, 5.055], [8.532, 5.72, 3.494], [1.07, 8.291, 9.732], [1.681, 1.846, 6.923], [10.126, 1.175, 8.051], [5.34, 2.445, 2.0], [4.482, 7.442, 5.069], [9.995, 2.175, 10.377], [3.012, 0.094, 1.73], [7.583, 2.761, 3.383], [2.631, 3.514, 8.518], [8.022, 1.053, 5.954], [9.063, 7.915, 9.517], [0.817, 6.229, 8.109], [9.033, 0.952, 2.034], [9.01, 8.936, 1.701], [7.511, 2.646, 0.161], [10.008, 2.174, 4.753], [7.22, 10.786, 3.662], [6.675, 0.39, 8.342], [3.852, 3.578, 4.31], [2.528, 4.133, 1.583], [3.543, 9.392, 7.962], [5.934, 5.322, 9.856], [9.897, 6.903, 6.098], [1.728, 0.424, 8.922], [7.19, 7.741, 4.132], [3.693, 9.473, 3.669], [5.692, 5.067, 2.359], [10.241, 3.354, 1.938], [0.591, 8.11, 3.741], [5.541, 10.317, 2.079], [9.054, 4.452, 5.783], [9.414, 9.686, 5.191], [4.357, 3.532, 10.636], [1.816, 7.183, 5.999], [7.892, 2.749, 8.119], [1.746, 2.063, 2.809], [0.375, 10.381, 0.503], [5.621, 2.374, 5.599], [5.234, 7.863, 2.32], [4.692, 4.361, 7.23], [5.715, 10.086, 5.776], [0.124, 7.027, 0.997], [6.951, 6.692, 7.132], [2.501, 6.004, 3.177], [2.111, 4.333, 5.811], [0.352, 4.86, 10.725], [10.772, 3.735, 7.627], [4.353, 0.856, 10.427], [0.291, 10.781, 3.074], [1.571, 2.08, 0.045], [2.806, 6.188, 10.207], [0.259, 4.761, 4.204], [7.919, 4.974, 1.174], [4.335, 0.97, 7.504], [7.193, 7.343, 0.481], [9.135, 10.39, 9.66], [8.872, 5.392, 9.528], [0.841, 9.31, 7.464], [6.495, 8.732, 9.321], [4.058, 6.689, 8.021], [1.77, 9.863, 5.258], [4.153, 8.979, 10.551], [3.227, 1.113, 5.167], [2.389, 8.136, 1.797]], "Ta": [[6.212, 0.831, 6.526], [4.002, 9.208, 1.484]], "Zr": [[9.132, 0.434, 4.116], [6.939, 1.035, 1.905], [0.079, 8.621, 5.667], [7.24, 6.791, 9.256], [10.583, 6.587, 9.77], [2.313, 7.714, 8.185], [3.45, 2.884, 6.409]]}}, "structure_relaxed_by_dft": {"cubic_cell_side_angstrom": 10.851, "positions_angstrom": {"Hf": [[2.049, 4.021, 3.589], [8.21, 1.339, 9.472], [4.957, 10.323, 9.185], [0.381, 5.228, 6.318], [5.141, 6.13, 6.388], [3.384, 2.055, 0.85], [1.92, 5.964, 1.097], [9.295, 2.551, 6.774], [8.105, 6.307, 5.394], [6.124, 4.029, 0.631], [0.086, 8.848, 1.899], [7.025, 6.599, 2.307], [0.979, 2.373, 8.851], [5.779, 3.582, 3.897], [2.487, 0.003, 6.935], [9.371, 4.012, 0.179], [0.209, 10.084, 9.291], [7.96, 9.182, 10.802], [5.817, 9.233, 3.924], [2.306, 0.236, 3.686], [9.348, 3.867, 3.667], [2.662, 7.711, 4.161], [3.963, 4.847, 9.146], [0.151, 1.401, 1.432]], "O": [[7.059, 0.147, 0.059], [6.349, 5.142, 5.04], [8.54, 5.738, 3.501], [1.067, 8.286, 9.711], [1.669, 1.843, 6.926], [10.106, 1.192, 8.055], [5.34, 2.442, 2.003], [4.466, 7.428, 5.064], [9.999, 2.174, 10.37], [3.04, 0.108, 1.737], [7.582, 2.758, 3.394], [2.632, 3.506, 8.521], [8.023, 1.056, 5.946], [9.051, 7.905, 9.517], [0.82, 6.218, 8.108], [9.025, 0.951, 2.03], [8.984, 8.925, 1.704], [7.524, 2.658, 0.145], [10.008, 2.189, 4.752], [7.198, 10.798, 3.67], [6.675, 0.383, 8.338], [3.844, 3.581, 4.314], [2.553, 4.118, 1.586], [3.533, 9.385, 7.959], [5.933, 5.314, 9.856], [9.883, 6.908, 6.104], [1.724, 0.431, 8.919], [7.181, 7.744, 4.141], [3.705, 9.478, 3.658], [5.696, 5.064, 2.357], [10.247, 3.348, 1.946], [0.58, 8.102, 3.734], [5.57, 10.284, 2.049], [9.036, 4.458, 5.779], [9.416, 9.695, 5.178], [4.366, 3.518, 10.627], [1.802, 7.172, 5.987], [7.853, 2.743, 8.09], [1.746, 2.061, 2.809], [0.363, 10.366, 0.502], [5.61, 2.371, 5.588], [5.229, 7.847, 2.324], [4.708, 4.34, 7.237], [5.708, 10.076, 5.773], [0.13, 7.032, 0.987], [6.934, 6.68, 7.127], [2.471, 5.993, 3.18], [2.108, 4.334, 5.812], [0.362, 4.855, 10.728], [10.769, 3.741, 7.618], [4.351, 0.867, 10.416], [0.301, 10.774, 3.064], [1.573, 2.073, 0.05], [2.819, 6.171, 10.214], [0.253, 4.764, 4.213], [7.927, 4.966, 1.199], [4.336, 0.959, 7.502], [7.19, 7.325, 0.475], [9.123, 10.379, 9.648], [8.869, 5.375, 9.533], [0.837, 9.324, 7.449], [6.492, 8.726, 9.317], [4.046, 6.664, 8.005], [1.8, 9.823, 5.24], [4.156, 8.972, 10.535], [3.212, 1.116, 5.175], [2.387, 8.134, 1.809]], "Ta": [[6.208, 0.832, 6.525], [4.001, 9.203, 1.479]], "Zr": [[9.115, 0.456, 4.117], [6.933, 1.031, 1.896], [0.08, 8.614, 5.658], [7.241, 6.778, 9.245], [10.58, 6.581, 9.77], [2.312, 7.703, 8.169], [3.442, 2.882, 6.415]]}}, "run_times": ["melt and quench on the learned potential PET-MAD-S 1.6 (with VASP's single points, to correct its pressure), 6 runs (99 to 100 atoms): 7,306 to 8,116 s each on 4 vCPUs (AMD EPYC).", "r²SCAN+rVV10 relaxation in VASP, 6 runs (99 to 100 atoms): 319 to 605 s each on 16 vCPUs (AMD EPYC, Intel Xeon).", "r²SCAN response to a field in VASP, 4 runs (99 to 100 atoms): 978 to 2,168 s each on 16 vCPUs (AMD EPYC, Intel Xeon).", "r²SCAN+rVV10 force constants in VASP, 4 runs (99 to 100 atoms): 461 to 922 s each on 16 vCPUs (AMD EPYC, Intel Xeon).", "r²SCAN+rVV10 elastic constants in VASP, 6 runs (99 to 100 atoms): 828 to 1,712 s each on 16 vCPUs (AMD EPYC, Intel Xeon).", "HSE06 levels in VASP, 4 runs (99 to 100 atoms): 268 to 457 s each on 16 vCPUs (AMD EPYC, Intel Xeon).", "r²SCAN optical spectrum in VASP, 4 runs (99 to 100 atoms): 817 to 1,186 s each on 16 vCPUs (AMD EPYC)."]}